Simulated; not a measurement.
{"property": "capture of carriers at a defect's level", "host": "bixbyite In₂O₃", "formula": "In2O3", "space_group": "Ia-3", "defect": "Bi on a site of In", "symbol": "Bi_In", "level": "(+1/0)", "lies_on": "site 2 of In's 2 kinds (6 O at a mean 2.19 Å in the crystal)", "series": ["Capture at the levels of Bi_In in bixbyite In₂O₃", "Capture at the (+1/0) level of Bi_In in bixbyite In₂O₃, alone and with a neighbouring defect", "Capture at the (+1/0) level of defects on a site of In in bixbyite In₂O₃", "Capture at the (+1/0) level of Bi on a cation's site, in several hosts"], "method": "Every value is calculated by DFT, and not measured, in our plane-wave PAW DFT code. Each is under its method's name: the screened hybrid HSE06; DD-r²SCAN, which is r²SCAN with a share of 1/ε∞ = 0.232 of unscreened exact exchange; the middle-range hybrid HISS; or plain r²SCAN, whose gap is too narrow. The cell has 160 sites, on r²SCAN's lattice, with one mean-value k-point and smooth cutoffs centred on 510 eV (HSE06 and HISS) and 540 eV (DD-r²SCAN and r²SCAN). Each charge's start came from a search of many sites, shapes and spins in r²SCAN and HSE06. HSE06 relaxed those starts. To find two states that a downhill path joins, one charge's structure is then given the other charge and relaxed. Each method relaxed both states at those spins, and followed each along the line through the minima, with closed shells kept unpolarised. Lower electronic states were searched for at both minima's structures, and not at the other points. The points take a looser SCF tolerance than the default, which moved a test's energy by under 0.2 meV. Where the carrier leaves its orbital on the defect, the difference of the two curves is extended as a straight line. Levels have Kumagai and Oba's correction (Phys. Rev. B 89, 195205), and count from that method's own band edges. The ions beyond the cell are added, as a second vibration that a point charge displaces, to the relaxation energies, Huang–Rhys factors, light, barriers and cross-sections. Cross-sections follow Alkauskas, Yan and Van de Walle (Phys. Rev. B 90, 075202), on each method's anharmonic curves. All take HSE06's electron–phonon coupling with the bands within 26 meV of the edge, uncorrected for the cell's charge, and a point charge's Sommerfeld factor at HSE06's harmonic mean mass. That analysis is by our own code. There is no spin–orbit coupling, dispersion term, vibrational entropy or narrowing of the gap by vibrations.", "lab_check": {"result": "This kind missed most of the marks that were set before it was compared with measurements. Only its levels passed. The figures are HSE06's, mostly for Si, Ge and GaN, and no gate oxide or silicon nitride was checked.", "levels": "Passed in HSE06 and DD-r²SCAN, and missed in the other two. 55 of 57 were found, and missed by 0.13 eV on average (10% of the gap), and by up to 0.67. DD-r²SCAN's missed by 0.13, HISS's by 0.18 and r²SCAN's by 0.28. Differences within a host missed by 0.14 eV, which is 90% of their mean size, though those over 0.2 eV had the right sign in 93% of pairs. The only three in oxides (Ga₂O₃ and ZnO) were all about 0.4 eV too shallow (34 to 71% of their depth). HSE06's gaps of GaN and AlN are 8% too narrow, and the other hybrids' 5 to 16% too wide. Oxides' gaps may be further off.", "relaxation_energies": "Missed. 20 were too large by 0.17 eV on average (53% of the measured mean), as an offset and not a factor, and the other hybrids' were larger still. In GaN about 0.07 eV of that comes from how the measured ones are defined. Changes within a host were good to 28%, and those over 0.1 eV had the right sign in 96% of pairs. Ten phonon energies were 37% too low, largely as they leave out the ions beyond the cell.", "light": "Missed. All 16 energies were too low, by 0.45 eV on average (17%; DD-r²SCAN's missed by 12% and HISS's by 11%) and by up to 1.3 in ZnO, though changes over 0.2 eV within a host all had the right sign. Ten widths in GaN were within 11% on average, but their order was unreliable.", "cross_sections": "Missed badly. 30 of 44 got a value. The 16 that release under three times their relaxation energy were off by a median factor of 10, and by up to 10⁵. The other 14 were off by a median factor of about 6,000, and by up to 10¹⁰ or more, nearly all too low, as were all 7 at attractive centres.", "barriers": "Missed. The cross-sections' own had a value for only 11, which missed by 0.02 eV on average, or as much as their size. Of the 16 classical barriers on the curves, 8 were under 0.1 eV, and the rest were 0.12 to 2.3 eV. So a high barrier or a small cross-section here doesn't show that the real capture is slow."}, "known_error": "A random sample, of 69 levels of 25 defects, was repeated in HSE06 in a cell about twice as large, at one k-point. In gaps over 2 eV the levels moved by 0.3% of the gap on average, the relaxation energies by 1.5% of their mean and the barriers by 5% of theirs. In narrower gaps those were 1.3%, 7% and 27%, the last mostly in a few cases. Cross-sections typically moved under twofold, but at worst by over 10⁵ (in Ge). By the later, fuller set of those repeats, about one in nine distances between the minima, and one in seven Huang–Rhys factors, moved by 10% or more. Searching 26 crossings in all coordinates changed their barriers by about 20% of their mean, and lowered 5 by over 0.1 eV. In a small cell, VASP's HSE06 repeated 172 sums of the two relaxation energies to 0.3% of their mean in the wider gaps, and to 0.5% in the narrower. In one more it ended in another electronic state, and was 55% higher. A barrier that rests on an extended curve is rough. Searching 47 defects again, with three times the random moves, found a state that was over 0.1 eV lower at 5 of their 154 stable charges (3%), all in oxides.", "definitions": "Q is the mass-weighted distance along the straight line from the higher charge's minimum (x = 0) to the lower's (x = 1). A charge's relaxation energy is its energy at the other's structure above its own minimum. Its phonon energy is from the cell's curvature along Q about that minimum, and its Huang–Rhys factor counts the phonons in its relaxation. A barrier on the curves is the least classical energy at which the two states meet, with the carrier at its band's edge. Tunnelling or a crossing off the line can make a real activation energy far lower, and a repulsive centre's field adds to it. Marcus's is (released − λ)²/4λ, for the mean relaxation energy λ, where the two are within twofold. A capture is inverted if it releases more than the final charge's relaxation energy. Light's energies are vertical ones, between the level and that band's edge. They're given where they lie in the gap and both charges keep the carrier on the defect, and don't show that it glows. A width is at half height, for a Gaussian. It takes one vibration along the line for all those in the cell, and so is narrower than they would give wherever soft and stiff ones both take part. A cross-section is for direct capture by many phonons alone, into one final structure, and is the coefficient over √(3kT/m), with the density-of-states mass. It leaves out capture through excited or hydrogen-like states, other vibrations, Auger capture and light, so a real one can be far larger. The carrier is taken to be in its band, though many oxides trap holes by themselves. A host's atom between the sites, with an empty site beside it, has sometimes just swung aside by about 1 Å, with its bonds whole. A small v is a vacancy.", "notes_with_values_in_HSE06_unless_they_name_another_method": ["In this host HSE06 traps a hole with no defect, about 0.12 eV from its band's edge. So a defect binds one only by as much as its level is deeper than that."], "band_gap_eV": {"HSE06": 2.6, "DD-r²SCAN": 3.52, "HISS": 3.55, "r²SCAN": 1.67}, "level_above_valence_band_eV": {"HSE06": 1.75, "DD-r²SCAN": 2.21, "HISS": 2.15, "r²SCAN": 1.12}, "distance_between_the_minima_u½Å": {"HSE06": 1.41, "DD-r²SCAN": 1.45, "HISS": 1.51, "r²SCAN": 1.31}, "longest_move_of_an_atom_Å": {"HSE06": 0.11, "DD-r²SCAN": 0.11, "HISS": 0.12, "r²SCAN": 0.09}, "part_of_each_relaxation_energy_from_ions_beyond_the_cell_eV": 0.22, "states": [{"charge": 1, "net_spin_μB": 1, "structure_in_HSE06": "One Bi lies on a 6-fold site of In, with 6 O at 2.17 to 2.25 Å.", "relaxation_energy_eV": {"HSE06": 0.76, "DD-r²SCAN": 0.81, "HISS": 0.9, "r²SCAN": 0.64}, "phonon_energy_meV": {"HSE06": 48, "DD-r²SCAN": 50, "HISS": 51, "r²SCAN": 46}, "Huang_Rhys_factor": {"HSE06": 14.0, "DD-r²SCAN": 15.0, "HISS": 16.0, "r²SCAN": 12.0}}, {"charge": 0, "net_spin_μB": 0, "structure_in_HSE06": "One Bi lies on a 6-fold site of In, with 6 O at 2.26 to 2.35 Å.", "relaxation_energy_eV": {"HSE06": 0.73, "DD-r²SCAN": 0.81, "HISS": 0.93, "r²SCAN": 0.58}, "phonon_energy_meV": {"HSE06": 48, "DD-r²SCAN": 49, "HISS": 51, "r²SCAN": 45}, "Huang_Rhys_factor": {"HSE06": 14.0, "DD-r²SCAN": 15.0, "HISS": 17.0, "r²SCAN": 11.0}}], "electron_capture": {"reaction": "Bi_In(+1) + e⁻ → Bi_In(0)", "centre": "attractive", "energy_released_eV": {"HSE06": 0.86, "DD-r²SCAN": 1.31, "HISS": 1.4, "r²SCAN": 0.54}, "barrier_rests_on_an_extended_curve_in": "HSE06 and DD-r²SCAN", "barrier_on_the_curves_eV": {"HSE06": 0.01, "DD-r²SCAN": 0.09, "HISS": 0.07, "r²SCAN": 0.0}, "Marcus's_barrier_eV": {"HSE06": 0.0, "DD-r²SCAN": 0.08, "HISS": 0.06, "r²SCAN": 0.0}, "emitted_light_eV": {"HSE06": 0.13, "DD-r²SCAN": 0.5, "HISS": 0.47}, "absorbed_light_that_frees_the_carrier_eV": {"HSE06": 1.62, "DD-r²SCAN": 2.13, "HISS": 2.3, "r²SCAN": 1.18}, "doubts_on_the_cross_section": "A value over 2.0e-13 cm² passes what s-wave scattering allows at 300 K, so it only shows that the capture is very fast.", "direct_multiphonon_cross_section_at_300_K_cm²": {"HSE06": 1.4e-12, "DD-r²SCAN": 2.4e-13, "HISS": 3.7e-13, "r²SCAN": 1.4e-12}, "its_range_among_the_hybrids_in_decades": 0.8, "in_HSE06": {"coupling_eV_per_u½Å": 0.26, "coupling_taken_at": "Bi_In(0)", "Sommerfeld_factor_at_300_K": 7.3, "coefficient_at_300_K_cm³_per_s": 3.6e-05, "cross_section_cm²": {"150 K": 2.9e-12, "450 K": 9e-13}, "its_activation_energy_near_300_K_eV": -0.03}}, "hole_capture": {"reaction": "Bi_In(0) + h⁺ → Bi_In(+1)", "centre": "neutral", "energy_released_eV": {"HSE06": 1.75, "DD-r²SCAN": 2.21, "HISS": 2.15, "r²SCAN": 1.12}, "barrier_on_the_curves_eV": {"HSE06": 0.36, "DD-r²SCAN": 0.71, "HISS": 0.52, "r²SCAN": 0.1}, "Marcus's_barrier_eV": {"HSE06": 0.34, "DD-r²SCAN": 0.6, "HISS": 0.41, "r²SCAN": 0.11}, "emitted_light_eV": {"HSE06": 0.99, "DD-r²SCAN": 1.39, "HISS": 1.24, "r²SCAN": 0.49}, "its_width_at_0_K_eV": {"HSE06": 0.47, "DD-r²SCAN": 0.48, "HISS": 0.51}, "absorbed_light_that_frees_the_carrier_eV": {"HSE06": 2.48, "DD-r²SCAN": 3.02, "HISS": 3.07}, "direct_multiphonon_cross_section_at_300_K_cm²": {"HSE06": 3.9e-20, "DD-r²SCAN": 9.5e-23, "HISS": 2.3e-21, "r²SCAN": 6.3e-18}, "its_range_among_the_hybrids_in_decades": 2.6, "in_HSE06": {"coupling_eV_per_u½Å": 0.0019, "coupling_taken_at": "Bi_In(+1)", "Sommerfeld_factor_at_300_K": 1.0, "coefficient_at_300_K_cm³_per_s": 2e-13, "cross_section_cm²": {"150 K": 1.9e-20, "450 K": 1.1e-19}, "its_activation_energy_near_300_K_eV": 0.05}}, "agreement_between_methods": {"the_level_lies": {"in the gap's upper half": "HSE06, DD-r²SCAN, HISS and r²SCAN"}, "the_lower_barrier_on_the_curves_is": {"the electron's": "HSE06, DD-r²SCAN, HISS and r²SCAN"}, "the_electron's_capture_is": {"inverted": "HSE06, DD-r²SCAN and HISS", "not inverted": "r²SCAN"}, "the_hole's_capture_is": {"inverted": "HSE06, DD-r²SCAN, HISS and r²SCAN"}, "range_of_λ_among_the_hybrids_as_percent_of_its_mean": 21}, "atoms_in_HSE06": {"orbital_that_takes_the_carrier": "By Löwdin's projections at x = 0.5 and one k-point, which can make like atoms differ, it has 21% on Bi1 (mostly s), 11% on O1 (mostly p), 11% on O2 (mostly p), 10% on O6 (mostly p), 10% on O5 (mostly p) and 9% on O3 (mostly p), and 5% on the half of the atoms that is furthest from the defect.", "bonds_and_near_distances_that_change_most_Å_from_+1_to_0": ["O4–Bi1 2.225 → 2.326", "O3–Bi1 2.225 → 2.325", "O6–Bi1 2.252 → 2.352", "O5–Bi1 2.252 → 2.352", "O2–Bi1 2.172 → 2.259", "O1–Bi1 2.172 → 2.258"], "columns": "atom | place at x = 0, in Å from the defect's middle | move to x = 1, in Å | moments at x = 0 and 1, in μB | Bader charges likewise", "nearest_atoms": ["Bi1 | 0.00 0.00 0.00 | 0.03 0.00 0.00 | 0.18 0.00 | 2.26 2.01", "O1 | 1.56 -0.99 -1.14 | 0.07 -0.06 -0.06 | 0.13 0.00 | -1.26 -1.31", "O2 | 1.56 0.99 1.14 | 0.07 0.06 0.06 | 0.13 0.00 | -1.26 -1.31", "O3 | -0.79 -1.34 1.59 | -0.07 -0.05 0.05 | 0.10 0.00 | -1.26 -1.30", "O4 | -0.79 1.34 -1.59 | -0.07 0.05 -0.05 | 0.10 0.00 | -1.26 -1.30", "O5 | -1.23 -1.45 -1.20 | -0.03 -0.06 -0.06 | 0.11 0.00 | -1.27 -1.31", "O6 | -1.23 1.45 1.20 | -0.03 0.06 0.06 | 0.11 0.00 | -1.27 -1.31"]}, "curves_in_HSE06": {"columns": "x | Q in u½Å | the cell's energy in eV above its own minimum, of Bi_In(+1) | of Bi_In(0). Brackets mark a point that the curve leaves out, as one charge's electrons are changing their state there or before it, and a dash one that wasn't obtained.", "points": ["-2.72 | -3.84 | 3.108 | –", "-1.78 | -2.51 | 1.283 | (2.461)", "-1.05 | -1.48 | 0.558 | (1.634)", "-0.50 | -0.71 | 0.139 | (1.033)", "0.00 | 0.00 | 0.000 | 0.507", "0.25 | 0.35 | 0.035 | 0.295", "0.50 | 0.71 | 0.138 | 0.134", "0.75 | 1.06 | 0.307 | 0.034", "1.00 | 1.41 | 0.539 | 0.000", "1.51 | 2.13 | 1.194 | 0.141", "2.05 | 2.90 | 2.123 | 0.595", "2.62 | 3.71 | (3.145) | 1.390", "3.24 | 4.58 | – | 2.586"]}, "repeats": {"HSE06_in_80_sites_at_one_k_point": {"level_above_valence_band_eV": 1.77, "distance_u½Å": 1.36, "relaxation_energies_eV": [0.76, 0.75], "barriers_eV": {"electron": 0.0, "hole": 0.37}, "sum_of_that_cell's_own_two_relaxation_energies_at_those_structures_eV": {"HSE06 in our DFT code": 0.964, "HSE06 in VASP 6.6.1, at 600 eV": 0.96, "the RPA on HSE06's orbitals, in our DFT code, for which one k-point is rough, above all in a narrow gap": 1.027}}, "HSE06_in_320_sites_at_one_k_point": {"level_above_valence_band_eV": 1.74, "distance_u½Å": 1.49, "relaxation_energies_eV": [0.76, 0.69], "barriers_eV": {"electron": 0.01, "hole": 0.36}, "cross_sections_at_300_K_cm²": {"electron": 1.6e-12, "hole": 1.6e-20}}, "electron's_barrier_in_HSE06_by_a_search_in_all_coordinates_eV": "0.01, by extrapolation", "hole's_barrier_in_HSE06_by_a_search_in_all_coordinates_eV": "0.35, by extrapolation"}, "host_crystal": {"primitive_cell_Å": ["5.0785 5.0785 5.0785", "5.0785 -5.0785 -5.0785", "-5.0785 5.0785 -5.0785"], "supercell_matrix": [[-1, 1, 0], [-1, -1, -2], [-1, -2, -1]], "nearest_image_Å": 14.4, "means_over_directions_in_r²SCAN": {"optical_permittivity": 4.31, "static_permittivity": 10.5, "mean_longitudinal_optical_phonon_meV": 70}, "masses_of_one_band_and_valley_in_HSE06": {"electron": {"density_of_states": 0.22, "harmonic_mean": 0.22}, "hole": {"density_of_states": 5.0, "harmonic_mean": 4.4}}}, "run_times": ["HSE06 relaxation and search for lower electronic states in our DFT code, 3 runs (160 atoms): 20 to 31 s each on one H200.", "HSE06 in our DFT code: both charges' relaxations, the points of both curves, and the searches for lower electronic states, 3 runs (80 to 320 atoms): 127 to 617 s each on one H200.", "HSE06 relaxation of the perfect supercell, and band edges in the primitive cell, in our DFT code, 2 runs (80 to 160 atoms): 11 to 18 s each on one H200.", "HSE06 electron–phonon couplings with the band edges in our DFT code, 2 runs (160 to 320 atoms): 224 to 968 s each on one H200.", "DD-r²SCAN in our DFT code: both charges' relaxations, the points of both curves, and the searches for lower electronic states (160 atoms): 282 s on one H200.", "DD-r²SCAN relaxation of the perfect supercell, and band edges in the primitive cell, in our DFT code (160 atoms): 17 s on one H100.", "HISS in our DFT code: both charges' relaxations, the points of both curves, and the searches for lower electronic states (160 atoms): 256 s on one H200.", "HISS relaxation of the perfect supercell, and band edges in the primitive cell, in our DFT code (160 atoms): 38 s on one H200.", "r²SCAN in our DFT code: both charges' relaxations, the points of both curves, and the searches for lower electronic states (160 atoms): 888 s on 32 vCPUs (AMD EPYC).", "r²SCAN relaxation of the perfect supercell, and band edges in the primitive cell, in our DFT code (160 atoms): 28 s on 32 vCPUs (AMD EPYC).", "HSE06 relaxation of the perfect supercell, and band edges in the primitive cell, in our DFT code (320 atoms): 21 s on one H100.", "HSE06 search for the two states' crossing in all coordinates, in our DFT code, 2 runs (160 atoms): 228 to 272 s each on one H200.", "two points in the RPA on HSE06's orbitals in our DFT code, in the small cell, 2 runs (80 atoms): 187 to 285 s each on one H200."]}